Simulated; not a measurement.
{"formula": "TaNbS4", "space_group": "Pm", "property": "band gap and magnetic moments under pressure", "method": {"name": "r²SCAN+rVV10, from cells of slightly less and more volume with the shape and atoms relaxed, at 0 K", "program": "dft", "known_error": "In our tests of r²SCAN on nine mostly stiff crystals without moments, the gap's dE/d ln V was on average 1.0 eV from the measured one and its dE/dP 7 meV per GPa, though a soft crystal's error per GPa can be many times that, and those tests say nothing of a magnet's slopes."}, "notes": ["Its molecules, chains or layers are only weakly bound to one another, so the modulus, and any slope per GPa, is rough.", "The remaining notes are on the crystal's structure and ground state.", "The ground state's two gaps alone don't show whether spin–orbit coupling has inverted the bands.", "r²SCAN+rVV10 can choose the wrong magnetic order, or give one to a crystal that really has none."], "caution": "Some of these results are doubtful; see the notes after them.", "values": {"gap_slope_with_pressure_meV_per_GPa": -25.6, "gap_slope_with_log_volume_eV": 0.94, "least_direct_gap_slope_with_log_volume_eV": 0.49, "log_moment_slope_with_log_volume": 0.51, "hydrostatic_bulk_modulus_GPa": 36.8}, "structure": {"cell": {"a": 5.775, "b": 3.332, "c": 6.443, "beta": 107.42}, "sites": [["Ta", "1a", 0, 0, 0], ["Nb", "1b", 0.4964, 0.5, 0.0002], ["S", "1a", 0.2427, 0, 0.7455], ["S", "1a", 0.4131, 0, 0.2556], ["S", "1b", 0.7475, 0.5, 0.7483], ["S", "1b", 0.9161, 0.5, 0.2525]], "relaxed_in": "r²SCAN+rVV10", "starting_structure": "a calculated one from the Open Quantum Materials Database"}, "ground_state": {"method": "r²SCAN+rVV10", "program": "dft", "energy_above_hull_meV_per_atom": 0, "band_gap_eV": 0.12, "band_gap_with_spin_orbit_eV": 0.08, "magnetic_order": "antiferromagnetic"}, "notes_on_the_results": {"notes": ["With 1% less and more volume (steps of 0.01 in ln V), and the shape and atoms relaxed, in the same magnetic order, the pressure changes by +0.39 and −0.35 GPa, which is a bulk modulus of 36.8 GPa. Each 1% of volume changes a by 0.11%, b by 0.12% and c by 0.70%, and the angles too.", "The r²SCAN+rVV10 gap changes by −10 meV when squeezed and by +9 meV when stretched, so dE/d ln V is 0.94 eV and dE/dP is −25.6 meV per GPa.", "The least direct gap changes by −5 meV when squeezed and by +5 meV when stretched, so its dE/d ln V is 0.49 eV and its dE/dP is −13.2 meV per GPa.", "The integral of the spin density's size, which is 0.23 μB per atom, changes by −0.52% when squeezed and by +0.49% when stretched, so d ln m/d ln V is 0.51.", "A slope of under 1 eV in the volume is within the method's error, so even its sign is unsure.", "Spin–orbit coupling may invert the bands, and these values, which leave it out, could then be far off.", "The remaining notes are on the crystal's structure and ground state.", "The crystal's relaxation began in space group Amm2 with 6 atoms in the primitive cell, and didn't keep that symmetry.", "Calculated moments can open a gap as narrow as this crystal's in one that is really a metal, as r²SCAN's do in TaSe₂, though a real gap may also be wider."]}, "run_times": {"this_property": ["r²SCAN+rVV10 relaxation in a fixed cell, 7 runs (12 atoms, 160 k-points, spin-polarised): from 11 s (1 step) to 33 s (4 steps) on 16 vCPUs, summing to 2.2 min.", "r²SCAN+rVV10 single point with band energies, 3 runs (12 atoms, 160 k-points, bands at 170 k-points, spin-polarised): 12 to 37 s each on 16 vCPUs, summing to 79 s.", "Together these used 57 vCPU-minutes."]}}